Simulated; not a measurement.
{"series": "Loss of cod from MCl2(cod) as a neutral molecule, in the gas", "what_changes": "the central atom, M", "about": "These values are gathered from the members' own records, and the series may have further members that aren't given here. A pair of members is compared in the methods that have both. The methods disagree on it if two put it in opposite orders, each by more than any stated margin, and it's otherwise too close to tell if one is within that margin. Signs are counted likewise. A percentage is null where the mean size is within the margin. Agreement between methods doesn't show that they're right.", "quantities": [{"quantity": "the reaction's enthalpy at 298 K, in kJ/mol", "methods_and_checks": ["Single points, in Gaussian bases, on PBE0-D3(BJ) structures, with shared vibrational and spin–orbit terms. CCSD(T) is in a triple-zeta basis, with MP2's correction to quadruple zeta. A member may never have been made. The check that follows covers only the members that are marked as within it. On 25 measured binding enthalpies of neutral ligands (mostly CO on transition metals, and amines and ethers on group 13), ωB97M-V is off by a mean of 13 kJ/mol (12%), and misses the marks that were set beforehand."], "members": [{"member": "NiCl2(cod)", "note": "The methods disagree on the spin of NiCl2(cod): the singlet is lower in ωB97M(2). Every value is for the triplet. The DFT code warned of NiCl2 in CCSD(T) (reference not lowest), so that method's value is less sure.", "ωB97M-V": 121.3, "PBE0-D3(BJ)": 120.2, "r²SCAN-D4": 131.7, "ωB97M(2)": 133.0, "CCSD(T)": 134.1}, {"member": "PdCl2(cod)", "note": "ωB97M-V's reaction energy is 42 kJ/mol below CCSD(T)'s 317 (both electronic), so the main value is unsure. PdCl2 has a degenerate ground state, whose spin–orbit lowering (about 7 kJ/mol to first order) is treated only roughly, and may be missed in part or wholly. Every method shares that error. CCSD(T) is unsure for PdCl2, whose T1 diagnostic is 0.049. Its own record has more doubts.", "ωB97M-V": 263.3, "PBE0-D3(BJ)": 267.1, "r²SCAN-D4": 283.6, "ωB97M(2)": 305.9, "CCSD(T)": 305.0}, {"member": "PtCl2(cod)", "note": "PtCl2 has a degenerate ground state, whose spin–orbit lowering (about 8 kJ/mol to first order) is treated only roughly, and may be missed in part or wholly. Every method shares that error. The DFT code warned of PtCl2 in CCSD(T) (reference not lowest), so that method's value is less sure.", "ωB97M-V": 304.9, "PBE0-D3(BJ)": 312.7, "r²SCAN-D4": 308.6, "ωB97M(2)": 343.4, "CCSD(T)": 325.4}], "agreement": {"margin": 4.0, "all methods": {"on_each_member's_sign": {"agree": 3, "disagree": 0}, "on_each_pair's_order": {"agree": 3, "disagree": 0}}, "PBE0-D3(BJ) against ωB97M-V": {"on_each_member's_sign": {"agree": 3, "disagree": 0}, "on_each_pair's_order": {"agree": 3, "disagree": 0}, "mean_difference": 3.5, "mean_absolute_difference_as_percent_of_the_mean_size": 1.8, "mean_absolute_difference_in_changes_between_members_as_percent_of_their_mean_size": 4.8}, "r²SCAN-D4 against ωB97M-V": {"on_each_member's_sign": {"agree": 3, "disagree": 0}, "on_each_pair's_order": {"agree": 3, "disagree": 0}, "mean_difference": 11.5, "mean_absolute_difference_as_percent_of_the_mean_size": 5.0, "mean_absolute_difference_in_changes_between_members_as_percent_of_their_mean_size": 9.0}, "ωB97M(2) against ωB97M-V": {"on_each_member's_sign": {"agree": 3, "disagree": 0}, "on_each_pair's_order": {"agree": 3, "disagree": 0}, "mean_difference": 30.9, "mean_absolute_difference_as_percent_of_the_mean_size": 13.5, "mean_absolute_difference_in_changes_between_members_as_percent_of_their_mean_size": 16.8}, "CCSD(T) against ωB97M-V": {"on_each_member's_sign": {"agree": 3, "disagree": 0}, "on_each_pair's_order": {"agree": 3, "disagree": 0}, "mean_difference": 25.0, "mean_absolute_difference_as_percent_of_the_mean_size": 10.9, "mean_absolute_difference_in_changes_between_members_as_percent_of_their_mean_size": 15.7}}}]}